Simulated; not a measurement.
{"formula": "BaPd(SO4)2", "space_group": "C2/m", "property": "point defect", "of": {"defect": "Cl on O's site", "site": ["O", "4i", 0.3637, 0, 0.0317]}, "method": {"name": "HSE06 supercell at one k-point, with the atoms held where r²SCAN left them after a search in PBEsol, and corrected for its size", "program": "VASP 6.6.1, with our DFT code for the band gap and the permittivities, and pydefect 0.10.1 for the correction"}, "notes": ["Only the nearest neighbours are listed, so longer bonds may be left out.", "In such a compound of Pd, HSE06's gap may be too wide as well as too narrow, and the levels' depths err with it.", "The remaining notes are on the crystal's structure and ground state.", "In our tests on compounds of Rh, Ir, Pd, Pt or Au with oxygen or a halogen, the gap in r²SCAN was typically 30 to 50% narrower than HSE06's, which may itself be too wide."], "caution": "Some of these results are doubtful; see the notes after them.", "values": {"host_band_gap_eV": 3.33, "stable_charges": [1, -1], "transition_levels": [{"charges": "+1/-1", "above_valence_band_eV": 2.22, "below_conduction_band_eV": 1.1}]}, "structure": {"cell": {"a": 10.408, "b": 5.069, "c": 8.14, "beta": 118.7}, "sites": [["Ba", "2a", 0, 0, 0], ["Pd", "2c", 0, 0, 0.5], ["S", "4i", 0.406, 0, 0.232], ["O", "4i", 0.285, 0, 0.2724], ["O", "4i", 0.3637, 0, 0.0317], ["O", "8j", 0.0027, 0.2606, 0.314]], "relaxed_in": "r²SCAN", "starting_structure": "a calculated one from the Alexandria database"}, "ground_state": {"method": "r²SCAN", "program": "our DFT code", "energy_above_hull_meV_per_atom": 25, "magnetic_order": "none"}, "notes_on_the_results": {"notes": ["Charges from +1 to −1 were calculated, in a supercell of 48 atoms whose images lie 9.6 Å apart. There, at one mean-value k-point, away from Γ, VASP relaxed 13 defect structures with PBEsol, and then, with r²SCAN, the best at each charge that the defect held. A relaxation stops, often at its first step in the second functional, once it is predicted to gain under 4 meV more in the first or 8 meV in the second, and that gain is counted. One that runs out of steps may have up to 50 meV left. The size correction (after Kumagai and Oba) uses a static permittivity of 4.9 to 8.3 by axis. Of three sites it is on the one that is lowest at a charge of +1, by 0.04 and 0.04 eV in PBEsol. Its other charges were started only there, and on another site its levels may differ.", "VASP then ran HSE06 on three of the defect's structures and on the perfect cell, with the atoms held. Those are the states that were stable in r²SCAN or might become so, and the hybrid hasn't tested any other charge. The valence-band top is the perfect cell's highest level, moved by r²SCAN's step from its k-point to the true top, and the gap of 3.3 eV is HSE06's by our DFT code.", "As the Fermi level rises through the gap, the defect's charge goes from +1 to −1. (+1/−1) lies 2.22 eV above the valence-band top and 1.10 eV below the conduction-band bottom. It takes more than one electron at once (negative U), and there the charge 0 lies 0.12 eV higher.", "Counting from the valence-band top, the study from r²SCAN's energies, in the same gap, has (+1/0) at 2.01 eV; (0/−1) at 2.07 eV.", "At a charge of +1, it has 1 S at 2.04 Å, where O had 1 S at 1.47 Å, and lies 0.6 Å off the site. At a charge of −1, it has 4 S at 2.98 to 3.46 Å, 10 O at 3.05 to 3.34 Å, 1 Pd at 3.08 Å and 3 Ba at 3.10 to 3.31 Å, where O had 1 S at 1.47 Å, 4 O at 2.46 to 3.33 Å and 2 Ba at 2.98 Å, and lies 1.2 Å off the site.", "At a charge of −1 at least one starting structure didn't settle, or rearranged the whole cell, and is left out."], "on_the_method": {"known_error": "Twenty donors' levels were 0.13 eV from measured ones on average, but the eight deeper than 0.1 eV were 0.3 off and the worst 1.2."}}, "run_times": {"this_property": ["Our DFT code, r²SCAN single point (12 atoms, 60 k-points): 12 s on 4 vCPUs (Intel Xeon).", "Our DFT code, HSE06 single point with band energies (12 atoms, 60 k-points, bands at 2 k-points): 52 s on 16 vCPUs (Intel Xeon).", "Our DFT code, r²SCAN single point with band energies (12 atoms, 100 k-points, bands at 4 k-points): 12 s on 4 vCPUs (Intel Xeon).", "Our DFT code, r²SCAN DFPT Γ-point phonons, permittivity and Born charges with their ground state (12 atoms, 100 k-points, further k-points of its own for the field's response): 56 s on 16 vCPUs (Intel Xeon).", "pydefect, finite-size charge corrections, 14 runs: 2 to 3 s each on 4 vCPUs (AMD EPYC), summing to 34 s.", "Its runs, timed or not, include those on the perfect crystal, and the semilocal search for the defect's structures."]}}